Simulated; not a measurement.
{"material": "rock-salt CaO with 4 Zn for Ca in 16 formula units, with its cations in a quasi-random order, stress-free", "wanted": "its energy against competing phases", "series": ["rock-salt MO with 4 Zn for M in 16 formula units, with its cations in a quasi-random order, stress-free: M changes", "rock-salt CaO with 4 M for Ca in 16 formula units, with its cations in a quasi-random order, stress-free: M changes", "rock-salt CaO with n times 1 Zn for Ca, with its cations in a quasi-random order, stress-free: the share changes"], "method": "Plane-wave PAW DFT in VASP 6.6.1 (a patched build, r10 and r13), at 0 K and without spin, in a neutral periodic cell, Ca₁₂Zn₄O₁₆. It has a cutoff of 600 eV, mostly the GW potentials, a correction for Pulay stress, and 16 k-points, moved a quarter of a step off Γ. Its cations' order is the one in that cell whose pair correlations are nearest to a random alloy's. The learned potential PET-MAD searched for distortions from 34 shaken starts, and PBEsol relaxed its lowest 3 minima and went on from the lowest. Each functional relaxed the atoms and the lattice itself, and went on downhill wherever a vibration at Γ was unstable, alone or with a strain, whose stiffness was taken from the learned potential. So only distortions with this cell's period were tried. Each other phase has its own search and relaxations, in a cell and on a k-mesh of its own. The wurtzite cell had no test of its vibrations in DFT. The wurtzite's search gave more than one form that PBEsol put within 20 meV per formula unit of its lowest, or within 5 meV for each 1% less volume, so r²SCAN+rVV10 and the LDA relaxed each of them. HSE06's energies are for the r²SCAN+rVV10 structures, as PBEsol's on a fine k-mesh plus the hybrid's change from it on a coarse one.", "definitions": "A formula unit is that of the undoped host, CaO, with its share of any added or missing atoms. Energies have no zero-point or thermal part, and no surfaces. A cell's framework is the bonds of the cations on Ca's sites, up to 1.3 times each one's mean length. The cell counts as its phase while it keeps most of the ideal framework's bonds, gains few others, and keeps roughly its shape, so it may be tilted, distorted, or rebuilt around a dopant. Coordinations are Hoppe's effective ones. Wurtzite includes its flattened form, in which each atom has five bonds. Other compounds of these elements, which weren't tried, may lie lower.", "known_errors": ["Against measurements, where the first method is judged by marks that were set beforehand.", "Whether (Be,Mg)O films grow as rock salt or as wurtzite, in r²SCAN+rVV10, PBEsol, the LDA and HSE06: it's right in 2, 2, 2 and 2 of 2 (mark 100%). That passes.", "No energy of splitting has a check against measurements.", "In four cases, finer k-meshes moved these energies by up to 1.5 meV per formula unit (6% of that difference), and HSE06's by up to 4 meV (1% of that one).", "A doped cell is one arrangement, and not an average over them. So the arrangement, and the cell's shape, can decide the sign of a change, and of a trend with the share.", "The learned potential slightly favours polar forms. Of the first 135 cells that were searched again from another seed, two ended lower, by 1 and 4 meV per formula unit. "], "a_formula_unit_could_split_into": {"rock-salt CaO": 0.75, "wurtzite ZnO": 0.25}, "the wurtzite phase's energy over the rock-salt one's, in meV per formula unit": {"r²SCAN+rVV10": 150.0, "PBEsol": 90.8, "LDA": 125.4, "HSE06": 63.4, "methods_agree_on_the_sign": "yes"}, "its energy over the compounds into which it could split, in meV per formula unit": {"r²SCAN+rVV10": 137.0, "PBEsol": 136.1, "LDA": 139.0, "HSE06": 159.1, "methods_agree_on_the_sign": "yes"}, "changes": {"from": "rock-salt CaO, stress-free", "the wurtzite phase's energy over the rock-salt one's, in meV per formula unit": {"r²SCAN+rVV10": -91.4, "PBEsol": -88.9, "LDA": -96.6, "HSE06": -97.3, "methods_agree_on_the_sign": "yes"}}, "each_phase_in_r²SCAN+rVV10": {"rock-salt": {"space_group": "P1", "a_b_c_A": [4.643, 4.636, 4.692], "volume_per_formula_unit_A3": 25.25, "mean_bond_A_and_coordination": {"Ca": [2.348, 6.0], "Zn": [2.222, 5.5]}, "framework's_bonds": {"ideal": 96, "lost": 0, "new": 0}, "largest_shift_from_an_ideal_site_A": 0.26, "HSE06_gap_eV": 4.69}, "wurtzite": {"space_group": "P1", "a_b_c_A": [3.826, 3.797, 4.766], "volume_per_formula_unit_A3": 29.81, "mean_bond_A_and_coordination": {"Ca": [2.287, 4.8], "Zn": [2.051, 3.9]}, "framework's_bonds": {"ideal": 64, "lost": 1, "new": 14}, "largest_shift_from_an_ideal_site_A": 0.73, "HSE06_gap_eV": 4.15}, "rock-salt CaO": {"space_group": "Fm-3m", "a_b_c_A": [4.777, 4.777, 4.777], "volume_per_formula_unit_A3": 27.25, "mean_bond_A_and_coordination": {"Ca": [2.388, 6.0]}, "framework's_bonds": {"ideal": 48, "lost": 0, "new": 0}, "largest_shift_from_an_ideal_site_A": 0.0, "HSE06_gap_eV": 5.34}, "wurtzite ZnO": {"space_group": "P6_3mc", "a_b_c_A": [3.227, 3.229, 5.207], "volume_per_formula_unit_A3": 23.5, "mean_bond_A_and_coordination": {"Zn": [1.969, 4.0]}, "framework's_bonds": {"ideal": 16, "lost": 0, "new": 0}, "largest_shift_from_an_ideal_site_A": 0.03, "HSE06_gap_eV": 2.57}}, "run_times": ["a search with the learned potential PET-MAD, 4 runs (8 to 32 atoms): 34 to 139 s each on 16 vCPUs (AMD EPYC, Intel Xeon).", "PBEsol relaxation in VASP, 8 runs (32 atoms): 98 to 1,264 s each on 32 vCPUs (AMD EPYC, Intel Xeon).", "PBEsol forces on displaced atoms in VASP, 14 runs (32 atoms): 796 to 1,702 s each on 32 vCPUs (AMD EPYC, Intel Xeon).", "r²SCAN+rVV10 relaxation in VASP, 10 runs (32 atoms): 549 to 2,050 s each on 32 vCPUs (AMD EPYC, Intel Xeon).", "PBEsol permittivity and Born charges by perturbation theory in VASP, 2 runs (32 atoms): 953 to 1,036 s each on 32 vCPUs (AMD EPYC, Intel Xeon).", "r²SCAN+rVV10 forces on displaced atoms in VASP, 14 runs (32 atoms): 443 to 1,778 s each on 32 vCPUs (AMD EPYC, Intel Xeon).", "r²SCAN+rVV10 forces on a crystal that slides across the grid in VASP, 7 runs (32 atoms): 480 to 1,540 s each on 16 vCPUs (AMD EPYC, Intel Xeon).", "LDA relaxation in VASP, 4 runs (32 atoms): 91 to 966 s each on 32 vCPUs (AMD EPYC, Intel Xeon).", "LDA forces on displaced atoms in VASP, 3 runs (32 atoms): 305 to 901 s each on 32 vCPUs (AMD EPYC, Intel Xeon).", "r²SCAN+rVV10 relaxation under constant forces in VASP, 5 runs (32 atoms): 1,292 to 2,046 s each on 32 vCPUs (AMD EPYC).", "r²SCAN+rVV10 levels on a fine mesh in VASP (32 atoms): 402 s on 32 vCPUs (AMD EPYC).", "PBEsol relaxation under constant forces in VASP, 2 runs (32 atoms): 388 to 538 s each on 32 vCPUs (AMD EPYC, Intel Xeon).", "PBEsol levels on a fine mesh in VASP, 3 runs (32 atoms): 203 to 267 s each on 32 vCPUs (AMD EPYC, Intel Xeon).", "LDA permittivity and Born charges by perturbation theory in VASP (32 atoms): 887 s on 32 vCPUs (AMD EPYC).", "LDA relaxation under constant forces in VASP, 2 runs (32 atoms): 411 to 479 s each on 32 vCPUs (AMD EPYC).", "LDA levels on a fine mesh in VASP (32 atoms): 275 s on 32 vCPUs (AMD EPYC).", "HSE06 single point in VASP, 4 runs (8 to 32 atoms): 93 to 1,863 s each on 32 vCPUs (AMD EPYC, Intel Xeon).", "dielectric-dependent hybrid single point in VASP (32 atoms): 1,822 s on 32 vCPUs (AMD EPYC).", "PBEsol relaxation in VASP, 4 runs (8 to 16 atoms): 9 to 160 s each on 16 vCPUs (AMD EPYC).", "PBEsol forces on displaced atoms in VASP (16 atoms): 248 s on 16 vCPUs (AMD EPYC).", "r²SCAN+rVV10 relaxation in VASP, 2 runs (8 to 16 atoms): 81 to 951 s each on 16 vCPUs (AMD EPYC, Intel Xeon).", "PBEsol permittivity and Born charges by perturbation theory in VASP (16 atoms): 528 s on 16 vCPUs (AMD EPYC).", "r²SCAN+rVV10 forces on displaced atoms in VASP (16 atoms): 694 s on 16 vCPUs (AMD EPYC).", "LDA relaxation in VASP, 2 runs (8 to 16 atoms): 22 to 184 s each on 16 vCPUs (AMD EPYC).", "LDA forces on displaced atoms in VASP (16 atoms): 131 s on 16 vCPUs (AMD EPYC).", "PBEsol levels on a fine mesh in VASP, 2 runs (8 to 16 atoms): 85 to 185 s each on 16 vCPUs (AMD EPYC)."]}